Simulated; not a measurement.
{"formula": "GeO2", "space_group": "P4_2/mnm", "property": "point defect", "of": {"defect": "S on O's site"}, "method": {"name": "r²SCAN supercell at one k-point, searched from several starting structures in PBEsol, relaxed in VASP, given its energies by single points in our DFT code, corrected for its size, and set against HSE06's band edges", "program": "VASP 6.6.1 for the supercells' structures, with our DFT code for their energies, our DFT code for the band edges and the permittivity, and pydefect 0.10.1 for the correction", "known_error": "This sort of defect wasn't checked systematically, but donors' levels deeper than 0.1 eV were 0.4 eV from measured ones on average, and anion vacancies' 0.6 eV; formation energies were 0.5 eV off for Schottky and Frenkel pairs, nearly all in halides, and a like calculation of neutral oxygen vacancies was 0.8 eV off. All those tests but the oxygen vacancies' had VASP's energies for the supercells, and not our DFT code's. The cells weren't relaxed again in our DFT code, which would usually change the energies only slightly. A capture's relaxation and emission peak are more sensitive to that."}, "notes": ["Charges from +2 to −2 were calculated, in a supercell of 96 atoms whose images lie 10.5 Å apart. There, at one mean-value k-point, away from Γ, VASP relaxed 13 defect structures with PBEsol, and then, with r²SCAN, the best at each charge that the defect held. A relaxation stops, often at its first step in the second functional, once it is predicted to gain under 4 meV more in the first or 8 meV in the second, and that gain is counted. One that runs out of steps may have up to 50 meV left. The size correction (after Kumagai and Oba) uses a static permittivity of 10.4 to 14.1 by axis.", "O₂ is taken as no richer than at 1000 K and 1 bar, and all else is at 0 K.", "An electron that might trap itself beside it wasn't sought. Only the nearest neighbours are listed, so longer bonds may be left out. HSE06 often makes so wide a gap too narrow, by a few tenths of an eV or, in the widest, by over 2 eV, so levels may lie further from one edge or both than is given, and one just inside the true gap may be missed. The edges' error also passes into the formation energies of charged states, and of those with a shallow or localised carrier.", "The remaining notes are on the crystal's structure and ground state.", "The gap in r²SCAN is typically 20 to 30% too narrow, by our tests."], "caution": "Some of these results are doubtful; see the notes after them.", "structure": {"cell": {"a": 4.411, "c": 2.87}, "sites": [["Ge", "2a", 0, 0, 0], ["O", "4f", 0.306, 0.306, 0]], "relaxed_in": "r²SCAN", "starting_structure": "a calculated one from the Materials Project"}, "values": {"host_band_gap_eV": 3.73, "stable_charges": [1, 0], "further_charges_may_be_stable": true, "transition_levels": [{"charges": "+1/0", "above_valence_band_eV": 1.53, "below_conduction_band_eV": 2.2}], "formation_energy_with_fermi_level_at_valence_band_top_eV": {"+1": 2.21, "0": 3.74}, "formation_energy_with_fermi_level_in_mid_gap_eV": 3.74, "growth_for_these_energies": {"favours_the_defect": "most", "chemical_potentials_from_elements_at_0_K_eV": {"S": 0.0, "O": -2.12}, "in_equilibrium_with": ["solid GeS₂ from the Materials Project"]}, "unpaired_electrons": {"+1": 1, "0": 0}, "capture_of_a_carrier": {"charge_before": 1, "captures": "electron", "zero_phonon_line_eV": 2.2, "relaxation_energy_eV": null, "mean_phonon_energy_meV": null, "huang_rhys_factor": null, "classical_barrier_to_nonradiative_capture_eV": null, "emission_peak_if_radiative_eV": null, "emission_width_at_300_K_eV": null}}, "ground_state": {"method": "r²SCAN", "program": "our DFT code", "energy_above_hull_meV_per_atom": 0, "magnetic_order": "none"}, "notes_on_the_results": {"notes": ["Aligned by the mean electrostatic potential, HSE06's valence-band top lies 0.93 eV below r²SCAN's, and its conduction-band bottom 0.32 eV above r²SCAN's, whose gap is 2.48 eV with the supercell's settings. Unless it is said below, a deep level stays put while those edges move, so its depth changes by that edge's shift.", "The formation energies and levels are from single points in our DFT code with r²SCAN, at the same k-point, on the structures that VASP relaxed: the perfect cell's and the defect's at charges of +2, +1 and 0. The elements' energies are our DFT code's too, as the chemical potentials are. The structures, the spins, the orbitals that decide which states count and the relaxation that follows a capture are VASP's. So are r²SCAN's own gap and band edges above.", "It isn't clear whether one of its orbitals shifts with a band edge from r²SCAN to HSE06, which leaves its level (+2/+1) unsettled.", "At a charge of 0, it has 3 Ge at 2.11 Å, where O had 3 Ge at 1.88 to 1.91 Å. At a charge of +1, with one unpaired electron and 59% of the atoms' spin on one S, it has 3 Ge at 2.16 Å and 1 O at 2.59 Å, where O had 3 Ge at 1.88 to 1.91 Å and 1 O at 2.42 Å. At a charge of +2, it has 3 Ge at 2.16 Å and 1 O at 2.60 Å, where O had 3 Ge at 1.88 to 1.91 Å and 1 O at 2.42 Å.", "At a charge of +1 the defect can capture an electron from the conduction-band bottom, which frees 2.20 eV. The energy that the atoms then give to phonons is too sensitive to the small forces that were left on the initial structure, so it isn't given, and nor is what follows from it. Any error in HSE06's gap passes into these energies.", "The energy at a charge of +2 turns on whether one of its orbitals shifts with a band edge from r²SCAN to HSE06, so neither that nor its levels are settled. Whether a charge more positive than +1 is stable isn't known, since that turns on an energy that this method can't give.", "These numbers aren't settled, and are only for information. With the Fermi level at the valence-band top, the formation energy came out at 1.91 eV at a charge of +2. Counted from the valence-band top, the runs put the level (+2/+1) at 0.30 eV.", "The remaining notes are on the crystal's structure and ground state.", "The crystal's relaxation began in space group Pnnm with 6 atoms in the primitive cell, and ended within 0.03 Å of the higher symmetry of space group P4_2/mnm."]}, "run_times": {"this_property": ["Our DFT code, r²SCAN single point, 5 runs: from 4 s (6 atoms, 160 k-points) to 58 s (96 atoms, 1 k-point, spin-polarised, charged cell) on 4 vCPUs, summing to 2.8 min.", "Our DFT code, HSE06 single point (6 atoms, 200 k-points): 8 s on 16 vCPUs (AMD EPYC).", "Our DFT code, r²SCAN single point with band energies (6 atoms, 490 k-points, bands at 4 k-points): 6 s on 4 vCPUs (AMD EPYC).", "Our DFT code, r²SCAN DFPT Γ-point phonons, permittivity and Born charges with their ground state (6 atoms, 250 k-points, further k-points of its own for the field's response): 23 s on 4 vCPUs (AMD EPYC).", "pydefect, finite-size charge corrections, 15 runs: 2 to 3 s each on 4 vCPUs (AMD EPYC), summing to 41 s.", "Its runs, timed or not, include those on the perfect crystal, and any on an element, but not those behind its hull of competing phases."]}}